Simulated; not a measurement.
{"formula": "ScNbO4", "space_group": "P2/c", "property": "point defect", "of": {"defect": "Cr on Sc's site"}, "method": {"name": "HSE06 supercell at one k-point, with the atoms relaxed from where r²SCAN left them after a search in PBEsol, and corrected for its size, with r²SCAN's changes of energy in a larger supercell of 240 atoms", "program": "VASP 6.6.1, with our DFT code for the band gap and the permittivities, and pydefect 0.10.1 for the correction", "known_error": "Twelve levels of V to Ni in five semiconductors, none an oxide or halide, lay 0.2 eV too near the valence band on average and up to 0.75; those tests had no larger supercell and no relaxation in the hybrid."}, "notes": ["Charges from +3 to −3 were calculated, in a supercell of 96 atoms whose images lie 11.2 Å apart. There, at one mean-value k-point, away from Γ, VASP relaxed 58 defect structures with PBEsol, and then, with r²SCAN, the best at each charge that the defect held. A relaxation stops, often at its first step in the second functional, once it is predicted to gain under 4 meV more in the first or 8 meV in the second, and that gain is counted. One that runs out of steps may have up to 50 meV left. The size correction (after Kumagai and Oba) uses a static permittivity of 19 to 32 by axis.", "The remaining notes are on the crystal's structure and ground state.", "In a wide-gap oxide of Ti, V, Nb, Ta, Mo or W, the gap in r²SCAN is typically 0 to 15% below the measured edge of absorption, by our tests."], "caution": "Some of these results are doubtful; see the notes after them.", "values": {"stable_charges": null, "transition_levels": null}, "structure": {"cell": {"a": 4.821, "b": 5.689, "c": 5.093, "beta": 91.08}, "sites": [["Sc", "2e", 0, 0.1824, 0.25], ["Nb", "2f", 0.5, 0.6838, 0.25], ["O", "4g", 0.236, 0.1144, 0.5928], ["O", "4g", 0.2815, 0.3937, 0.0621]], "relaxed_in": "r²SCAN", "starting_structure": "a calculated one from the Materials Project"}, "ground_state": {"method": "r²SCAN", "program": "our DFT code", "energy_above_hull_meV_per_atom": 0, "magnetic_order": "none"}, "notes_on_the_results": {"notes": ["VASP then relaxed the perfect cell and eight of the defect's structures in HSE06, on the same lattice. The perfect cell's atoms moved by up to 0.02 Å, which gained 0.12 eV, and the defect's structures were given the same moves beforehand. The valence-band top is the perfect cell's highest level, moved by r²SCAN's step from its k-point to the true top. The gap of 5.21 eV is HSE06's by our DFT code on r²SCAN's structure, plus the 0.08 eV by which relaxing widened it at the cell's k-point.", "With r²SCAN, VASP also relaxed the states that are stable or nearly so in a larger supercell, of 240 atoms whose images lie 15.4 Å apart, and corrected them likewise. That changed their energies by +0.01 eV at +3, +0.01 eV at +2, 0.00 eV at +1, −0.02 eV at 0, −0.03 eV at −1 and −0.03 eV at −2. HSE06 wasn't run in that cell, and its energies at those charges are given the same changes.", "Its levels in HSE06 aren't settled, since not every run finished soundly.", "Counting from the valence-band top, the study from r²SCAN's energies, in HSE06's gap of 5.13 eV on r²SCAN's structure, has (+3/+2) at 1.29 eV; (+2/+1) at 1.59 eV; (+1/0) at 1.92 eV; (0/−1) at 4.38 eV; (−1/−2) at 4.64 eV.", "These further numbers aren't settled. By HSE06's own states, at +2, +1, 0, −1, −2 and −3, (+2/+1) lies 1.18 eV above the valence-band top, (+1/0) lies 1.48 eV above the valence-band top, (0/−1) lies 0.83 eV below the conduction-band bottom and (−1/−3) lies 0.44 eV below the conduction-band bottom."]}, "run_times": {"this_property": ["Our DFT code, r²SCAN single point (12 atoms, 72 k-points): 7 s on 4 vCPUs (AMD EPYC).", "Our DFT code, HSE06 single point with band energies (12 atoms, 40 k-points, bands at 12 k-points): 70 s on 16 vCPUs (AMD EPYC).", "Our DFT code, r²SCAN single point with band energies (12 atoms, 144 k-points, bands at 4 k-points): 11 s on 4 vCPUs (AMD EPYC).", "Our DFT code, r²SCAN DFPT Γ-point phonons, permittivity and Born charges with their ground state (12 atoms, 72 k-points, further k-points of its own for the field's response): 17 s on 16 vCPUs (AMD EPYC).", "pydefect, finite-size charge corrections, 59 runs: 2 to 4 s each on 4 vCPUs, summing to 2.4 min.", "Its runs, timed or not, include those on the perfect crystal, and the semilocal search for the defect's structures."]}}